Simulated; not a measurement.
{"formula": "Lu4PuN5", "space_group": "I4/mmm", "property": "Bader charges", "method": {"name": "r²SCAN, with Bader's analysis of the density", "program": "our DFT code", "known_error": "In our tests on over 100 crystals, our DFT code's and VASP's mean charges of an element differed by 0.01 e in the median, and by about 0.3 e at most, in perchlorates, where our DFT code's match a calculation with all the electrons."}, "notes": ["Sites are numbered by element in the order of the structure's list, and are given only where an element's atoms differ by 0.05 e or more.", "A Bader charge is not an oxidation state: in a salt it's usually smaller, and in an alloy it also counts how the atoms share the space.", "Our own script averages the atoms' charges, and gives any maximum of the density on a bond between two like atoms of a non-metal or metalloid to those atoms.", "Electrons between the atoms, as in an electride, count as an atom's unless the density has a maximum there.", "The values leave out spin–orbit coupling.", "The remaining notes are on the crystal's structure and ground state.", "A partly filled 5f shell has several states in r²SCAN, and a calculation can end in one that is up to 0.1 eV per atom above the lowest, with another gap and another ranking of the magnetic orders. In our tests, r²SCAN's volumes for metals with moments on plutonium ran from 6% too small to 10% too large.", "The ground state's moments on plutonium are the spins alone, without the orbital moments that spin–orbit coupling brings. The real moments on plutonium, and their order, may be quite different, and in many such metals they vanish.", "DFT can miss strong correlation in the 5f bands of plutonium, so the real states at the Fermi level may be quite different.", "r²SCAN can give a metal moments that are too large, or that the real one lacks, and can choose the wrong order."], "caution": "The crystal's structure or ground state is in some doubt; see the notes after the results.", "structure": {"cell": {"a": 3.383, "c": 23.933}, "sites": [["Lu", "4e", 0, 0, 0.201], ["Lu", "4e", 0, 0, 0.3965], ["Pu", "2a", 0, 0, 0], ["N", "2b", 0, 0, 0.5], ["N", "4e", 0, 0, 0.1026], ["N", "4e", 0, 0, 0.2995]], "relaxed_in": "r²SCAN", "starting_structure": "a calculated one, made by putting other elements into a structure from the Materials Project or the Crystallography Open Database and relaxing it with the learned potential PET-OMat"}, "values": {"mean_charges_e": {"Lu": 1.92, "Pu": 1.76, "N": -1.89}, "charges_of_unlike_sites_e": {"N1": -1.74, "N2": -1.91, "N3": -1.95}, "mean_basin_volumes_Å3": {"Lu": 12.3, "Pu": 17.0, "N": 14.2}}, "ground_state": {"method": "r²SCAN", "program": "our DFT code", "energy_above_hull_meV_per_atom": 19, "magnetic_order": "antiferromagnetic"}, "notes_on_the_results": {"notes": ["The remaining notes are on the crystal's structure and ground state.", "A distortion to a lower symmetry strains the crystal by up to 0.2%, which is averaged out in the structure that is given.", "The ground state's bands, in r²SCAN, touch or overlap only slightly, and that functional can close a real gap.", "Spin–orbit coupling takes the ground state's density of states at the Fermi level from 0.05 to 0.13 per eV per atom."]}, "run_times": {"this_property": ["Our DFT code, r²SCAN single point with Bader charges (20 atoms, 432 k-points, spin-polarised): 2.4 min on 16 vCPUs (Intel Xeon)."]}}